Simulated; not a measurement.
{"formula": "HoNiSb", "space_group": "F-43m", "property": "Seebeck coefficient against doping and temperature", "of": {"carriers": "electrons"}, "method": {"name": "Boltzmann equation at a constant relaxation time, on HSE06's bands without spin–orbit coupling, as our own script fitted them to its levels and r²SCAN's", "program": "Our DFT code and BoltzTraP2 26.3.1", "known_error": "In our tests on 16 doped crystals with gaps under 1 eV in r²SCAN, it missed 66 measured coefficients by 20 μV/K in the median, and nine in ten by under 70. Those tests were with spin–orbit coupling."}, "notes": ["BoltzTraP2 interpolated the bands from 187 k-points that symmetry leaves distinct, and misses further points near the edges by about 2 meV.", "In an intermetallic compound of a transition metal, HSE06 can make the gap far too wide.", "The undoped values hang on the gap, and the coefficient above all on the assumption that electrons and holes have the same relaxation time. At 300 K they hold only for a perfect crystal, since a real one's defects can outnumber so few carriers.", "Each mass is that of one parabolic band with as many electrons and the same conductivity or Seebeck coefficient. Those are of the electrons alone, and count the undoped crystal's own among them.", "While one sign of carrier conducts, the coefficient depends on how the relaxation time changes with energy, and not on its length. The second set of values has scattering in proportion to the density of states, which in doped crystals missed measurements by more, nearly always falling short, and sometimes had the wrong sign.", "The highest power factor is sought among the dopings of 10¹⁷ to 10²¹ per cm³ that give the coefficient the carriers' own sign, and leave the Fermi level within 0.5 eV of the gap.", "Doping only moves the Fermi level in the static crystal's bands, which is crude at 10²¹ per cm³. Phonon drag and polarons are left out, and whether the crystal can be so doped or so heated isn't calculated.", "The remaining notes are on the crystal's structure and ground state.", "Ho is calculated as trivalent, with its 4f electrons held in the core, so their moment and levels are left out. Its PAW file is pslibrary's, regenerated with an added f projector that was set by agreement with VASP.", "The ground state's values with spin–orbit coupling are our DFT code's without it, plus the changes that VASP finds in r²SCAN, since our DFT code can't add it with our PAW files that hold 4f electrons in the core."], "caution": "Some of these results are doubtful; see the notes after them.", "values": {"net_doping_per_cm3": [1e+18, 1e+19, 1e+20, 1e+21], "seebeck_coefficient_microvolt_per_K": {"300 K": [-580, -382, -190, -48], "600 K": [-69, -422, -263, -90], "900 K": [37, -117, -294, -124]}, "seebeck_coefficient_with_scattering_by_density_of_states_microvolt_per_K": {"300 K": [-549, -353, -165, -36], "600 K": [255, -306, -235, -71], "900 K": [213, 130, -235, -100]}, "conductivity_over_relaxation_time_1e18_per_ohm_m_s": {"300 K": [0.056, 0.56, 5.7, 57], "600 K": [0.21, 0.6, 5.7, 57], "900 K": [1.5, 1.5, 5.8, 56]}, "undoped_seebeck_coefficient_microvolt_per_K": {"300 K": 230, "600 K": 101, "900 K": 55}, "undoped_seebeck_coefficient_with_scattering_by_density_of_states_microvolt_per_K": {"300 K": 642, "600 K": 329, "900 K": 219}, "undoped_conductivity_over_relaxation_time_1e18_per_ohm_m_s": {"300 K": 0.0012, "600 K": 0.21, "900 K": 1.5}, "undoped_carriers_of_each_sign_per_cm3": {"300 K": 7300000000000000.0, "600 K": 1.4e+18, "900 K": 9.9e+18}, "fermi_level_above_the_conduction_band_bottom_eV": {"300 K": [-0.11, -0.05, 0.02, 0.19], "600 K": [-0.24, -0.15, -0.03, 0.19], "900 K": [-0.27, -0.24, -0.09, 0.17]}, "conductivity_mass_in_electron_masses": {"300 K": [0.5, 0.5, 0.5, 0.49], "600 K": [0.5, 0.5, 0.5, 0.5], "900 K": [0.5, 0.5, 0.5, 0.5]}, "seebeck_mass_in_electron_masses": {"300 K": [2.0, 2.0, 1.9, 1.6], "600 K": [1.8, 1.8, 1.8, 1.6], "900 K": [1.7, 1.7, 1.7, 1.6]}, "highest_power_factor_over_relaxation_time_1e10_W_per_m_K2_s": {"300 K": 21, "600 K": 53, "900 K": 89}, "doping_at_that_power_factor_per_cm3": {"300 K": 2e+20, "600 K": 4e+20, "900 K": 7e+20}, "seebeck_coefficient_at_that_power_factor_microvolt_per_K": {"300 K": -143, "600 K": -147, "900 K": -149}, "gap_of_these_bands_eV": 0.44}, "structure": {"cell": {"a": 6.288}, "sites": [["Ho", "4a", 0, 0, 0], ["Ni", "4c", 0.25, 0.25, 0.25], ["Sb", "4b", 0.5, 0.5, 0.5]], "relaxed_in": "r²SCAN", "starting_structure": "a measured one from the Crystallography Open Database"}, "ground_state": {"method": "r²SCAN", "program": "our DFT code", "energy_above_hull_meV_per_atom": 0, "magnetic_order_without_4f_moments": "none"}, "notes_on_the_results": {"notes": ["The bands are r²SCAN's, corrected by a fit to HSE06's own levels at 58 k-points. Near the edges the fit misses a point that is left out of it by about 1 meV, on average.", "The bands have a gap of 0.44 eV, against a gap of 0.40 eV in r²SCAN. The 4f electrons of Ho are held in the core. That leaves out their moments, which would scatter the carriers, and their levels, which may lie in the gap and trap them.", "Within 0.3 eV of their bottom, the conduction bands have minima at X (3 valleys). Valleys with a barrier of under 15 meV between them count as one.", "These bands leave out spin–orbit coupling, which our DFT code can't give with the PAW files that we made to hold 4f in the core. It would change the coefficient wherever it splits or moves a band's edge. In VASP's r²SCAN, the bands have a gap of 0.39 eV with it, and a gap of 0.40 eV without.", "The undoped crystal's own electrons and holes change the coefficient by 10 μV/K or more up to 10¹⁹ per cm³ at 600 K and up to 10²⁰ at 900 K, and the second set's often at heavier doping and lower temperature too. Those values, of which some even have their sign reversed, hang on the gap, and on giving electrons and holes the same relaxation time.", "The remaining notes are on the crystal's structure and ground state.", "Without spin–orbit coupling, a narrow gap in r²SCAN of a compound of Sb, Te, Hg or Tl can be too wide as well as too narrow."]}, "run_times": {"this_property": ["Our DFT code, r²SCAN single point with band energies, 6 runs (3 atoms, 7×7×7 k-mesh): from 6 s (bands at 35 k-points) to 14 s (bands at 101 k-points) on 4 vCPUs (Intel Xeon), summing to 56 s.", "Gaussian-process model of a hybrid's correction to the bands, 3 runs: 1 s each on 4 vCPUs (AMD EPYC), summing to 3 s.", "Our DFT code, HSE06 single point with band energies, 2 runs (3 atoms, 5×5×5 k-mesh, light settings): 31 s (bands at 20 k-points) and 86 s (bands at 28 k-points) on 16 vCPUs.", "BoltzTraP2, band interpolation and Boltzmann transport (3 atoms, 5 bands, 187 irreducible k-points): 16 s on 4 vCPUs (AMD EPYC).", "BoltzTraP2, band interpolation and search for valleys (3 atoms, 5 bands, 187 irreducible k-points): 18 s on 4 vCPUs (AMD EPYC).", "Together these used 37 vCPU-minutes."]}}